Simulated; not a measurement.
{"formula": "C9H7AgN2", "space_group": "P2_1", "property": "self-trapping of a carrier as a small polaron", "of": {"carrier": "electron"}, "method": {"name": "r²SCAN+rVV10 supercell at one k-point, searched from several distortions in PBEsol, with the carrier's self-interaction avoided by taking its energy from an orbital of the distorted, neutral cell and its forces from a run with a twentieth of it, and corrected for the cell's size", "program": "VASP 6.6.1, with our DFT code for the permittivities, and pydefect 0.10.1 for the correction", "known_error": "In 34 cases in oxides and halides, of which only three were free holes, it agreed with measurement on whether a carrier traps itself."}, "notes": ["The remaining notes are on the crystal's structure and ground state.", "The gap in r²SCAN+rVV10 is typically 20 to 30% too narrow, by our tests."], "caution": "Some of these results are doubtful; see the notes after them.", "values": {"trapping_energy_eV": null}, "structure": {"cell": {"a": 9.782, "b": 6.649, "c": 12.36, "beta": 102.23}, "sites": [["Ag", "2a", 0.0096, -0.0092, 0.3781], ["Ag", "2a", 0.0511, 0.0185, 0.8836], ["C", "2a", 0.013, 0.0152, 0.1258], ["C", "2a", 0.0429, 0.0083, 0.6285], ["C", "2a", 0.1378, 0.543, 0.9105], ["C", "2a", 0.1615, 0.4717, 0.3329], ["C", "2a", 0.1748, 0.4457, 0.445], ["C", "2a", 0.1925, 0.0442, 0.6396], ["C", "2a", 0.2141, 0.6477, 0.8444], ["C", "2a", 0.2097, 0.4721, 0.0135], ["C", "2a", 0.2205, 0.9902, 0.2301], ["C", "2a", 0.2327, 0.9841, 0.1214], ["C", "2a", 0.2621, 0.1852, 0.7159], ["C", "2a", 0.2685, 0.942, 0.5725], ["C", "2a", 0.3563, 0.6834, 0.8811], ["C", "2a", 0.3511, 0.5107, 0.0507], ["C", "2a", 0.4024, 0.2287, 0.7219], ["C", "2a", 0.409, 0.9852, 0.5789], ["C", "2a", 0.4255, 0.6172, 0.9852], ["C", "2a", 0.476, 0.1305, 0.6526], ["N", "2a", 0.0244, 0.5118, 0.2871], ["N", "2a", 0.0454, 0.4695, 0.4689], ["N", "2a", 0.082, 0.01, 0.2323], ["N", "2a", 0.1019, 0.0004, 0.056], ["H", "2a", 0.1612, 0.7026, 0.7637], ["H", "2a", 0.155, 0.3825, 0.0642], ["H", "2a", 0.2049, 0.2647, 0.7689], ["H", "2a", 0.2177, 0.8254, 0.5166], ["H", "2a", 0.2384, 0.4582, 0.2825], ["H", "2a", 0.2657, 0.4117, 0.5086], ["H", "2a", 0.3, 0.9835, 0.3053], ["H", "2a", 0.3243, 0.9696, 0.0865], ["H", "2a", 0.4117, 0.7657, 0.8279], ["H", "2a", 0.4036, 0.4568, 0.1315], ["H", "2a", 0.4538, 0.3408, 0.7803], ["H", "2a", 0.4148, 0.6656, 0.343], ["H", "2a", 0.4667, 0.904, 0.5267], ["H", "2a", 0.4642, 0.1489, -0.0152]], "relaxed_in": "r²SCAN+rVV10", "starting_structure": "a measured one from the Crystallography Open Database"}, "ground_state": {"method": "r²SCAN+rVV10", "program": "our DFT code", "energy_above_hull_meV_per_atom": 214, "magnetic_order": "none"}, "notes_on_the_results": {"notes": ["The supercell has 152 atoms, and its images lie 11.8 Å apart. In that cell, at one mean-value k-point, away from Γ, VASP relaxed three starting distortions with PBEsol, and then with r²SCAN+rVV10 the two lowest that stayed localised. In r²SCAN+rVV10, at that k-point, the undistorted cell's lowest empty orbital is 77% on C, 17% on N and 6% on Ag, counting only what lies within spheres about the atoms, which would miss much of it if it is s-like. The electron's level is the energy of the lowest empty orbital of the distorted, neutral cell.", "The numbers below aren't settled, and the electron may not be trapped at all, since it is spread over many atoms, and bound only by the correction for the cell's size.", "A localised electron gains only 0.01 eV over a free one at the conduction-band bottom, which is too little to tell whether it traps itself. Its level lies 0.15 eV below that edge, and the distortion costs 0.14 eV of that. But little of this electron lies on any one atom. Beside defects, such electrons came out up to 1 eV deeper than in HSE06, so it may really be free.", "15% of its orbital is on one C, with 23% in all on two more C and 17% in all on two N nearby. The first C's 3 bonds to C, of 1.40 to 1.46 Å, change by between −0.02 and +0.03 Å. Farther out, one Ag at 3.27 Å moves most, by 0.14 Å inwards.", "These energies already include pydefect's correction for the cell's small size, mostly for the ions' polarisation beyond it. It lowers the electron's energy by 0.05 eV and deepens its level by 0.09 eV, but those parts depend on the supercell, and only the totals belong to the crystal. The correction uses a high-frequency permittivity of 2.6 to 3.7 by axis, and a static permittivity of 3.1 to 3.8 by axis.", "Hopping barrier: not settled, since at a hop's midpoint the carrier spreads too far for this cell to show whether it is still bound.", "The remaining notes are on the crystal's structure and ground state.", "Its volume ends 9% smaller than in the measured structure from which it began. The calculation leaves out thermal and zero-point expansion."]}, "run_times": {"this_property": ["Our DFT code, r²SCAN single point, 2 runs (76 atoms): 14 s (18 k-points) and 25 s (48 k-points) on 16 vCPUs (AMD EPYC).", "Our DFT code, r²SCAN single point with band energies, 3 runs (76 atoms, 18 k-points): from 25 s (bands at 10 k-points) to 39 s (bands at 38 k-points) on 16 vCPUs (AMD EPYC), summing to 1.7 min.", "Our DFT code, r²SCAN DFPT Γ-point phonons, permittivity and Born charges with their ground state (76 atoms, 18 k-points, further k-points of its own for the field's response): 7.0 min on 16 vCPUs (AMD EPYC).", "pydefect, finite-size charge corrections, 5 runs: 3 to 10 s each on 4 vCPUs (AMD EPYC), summing to 31 s."]}}